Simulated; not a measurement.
{"formula": "LaIr2", "space_group": "Fd-3m", "property": "relaxed structure and ground state", "method": {"name": "r²SCAN", "program": "ABINIT 10.8.3", "in_general": "The crystal is relaxed with density functional theory in ABINIT, a plane-wave PAW code, using r²SCAN, a meta-GGA functional, with spin. DFT starts from a learned potential's guess (PET-MAD or PET-OMat) where that lies near the starting structure, and from the starting structure too where the guess goes far. A few collinear magnetic orders are tried wherever a moment survives, and the relaxation keeps the starting symmetry unless such an order lowers it. All this is at 0 K, for perfectly ordered crystals, without zero-point energy, spin–orbit coupling, a Hubbard U or long-range dispersion forces. ABINIT's PAW files are the JTH set, which was made with PBE."}, "structure": {"origin_choice": 2, "cell": {"a": 7.71}, "sites": [["La", "8a", 0.125, 0.125, 0.125], ["Ir", "16d", 0.5, 0.5, 0.5]], "relaxed_in": "r²SCAN", "starting_structure": "a measured one from the Crystallography Open Database", "before_relaxation": {"space_group": "Fd-3m", "origin_choice": 2, "cell": {"a": 7.686}, "sites": [["La", "8a", 0.125, 0.125, 0.125], ["Ir", "16d", 0.5, 0.5, 0.5]]}}, "values": {"volume_Å3_per_atom": 19.1, "density_g_per_cm3": 15.17, "formation_energy_eV_per_atom": -0.778, "band_gap_eV": 0.0, "magnetic_order": "none"}, "measured": ["Measured at an unlisted temperature: a = 7.686 Å (Compton and Matthias, Acta Crystallographica 12, 651, 1959; COD 2310884). The relaxed volume is 0.9% larger."], "notes_on_the_results": {"notes": ["Relaxed LaIr₂: space group Fd-3m, 6 atoms in the primitive cell, 19.10 Å³ per atom, 15.17 g/cm³", "Neighbours: La has 12 Ir at 3.20 Å and 4 La at 3.34 Å. Ir has 6 Ir at 2.73 Å and 6 La at 3.20 Å [icosahedron].", "Formation energy: −0.778 eV per atom, from double hcp La (space group P6_3/mmc) and fcc Ir (space group Fm-3m).", "Magnetism: no moments. No lower state came from starting with parallel spins.", "Band gap (r²SCAN): none, so it is a metal. The density of states at the Fermi level, averaged over about 0.1 eV, is 0.33 per eV per atom."]}, "run_times": {"this_calculation": ["ABINIT, r²SCAN single point, 4 runs (6 atoms): from 68 s (6×6×6 k-mesh, light settings) to 2.4 min (6×6×6 k-mesh, spin-polarised, light settings) on 16 vCPUs, summing to 6.6 min.", "The learned potential PET-OMat, finite-difference Hessian to precondition DFT's relaxation (6 atoms): 11 s on 4 vCPUs (AMD EPYC).", "ABINIT, r²SCAN relaxation (6 atoms, 6×6×6 k-mesh, 2 steps): 1.8 min on 16 vCPUs (Intel Xeon).", "ABINIT, r²SCAN single point with band energies (6 atoms, 7×7×7 k-mesh, bands at 45 k-points): 2.3 min on 16 vCPUs (Intel Xeon).", "Together these used 2.9 vCPU-hours."]}}